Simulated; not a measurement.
{"formula": "RbSrNpCl6", "space_group": "P-31c", "property": "orbital make-up of the electronic states", "method": {"name": "r²SCAN+U (U = 1 eV on Np), with Löwdin's projections of the states", "program": "dft", "known_error": "We haven't tested it with a U on an f shell, and without a U another choice of orbitals often changes a share by 10 to 60% of itself, and typically moves a centre by 0.1 eV, or by 0.3 for an early metal's d and 0.7 for a metal's p."}, "notes": ["The DFT code projects the states on free atoms' orbitals, made orthogonal by Löwdin's method, and our own script averages over energy, so counts and shares are approximate.", "A shell's centre is the mean energy of the middle 80% of its filled states, over all its element's atoms, and its marks are the means around their 10% and 90% points. Its count includes its share of the bonds, so a formally empty shell has one too.", "Energies are from the valence-band top, and states are counted down to −12 eV, or −17 for Rb 4p, Np 6d and Cl 3p. A shell may have gaps between its marks, so its centre is a mean and needn't be a level. Weight in a distant band can pull a mark far out, and the centre too.", "The U lowers the filled states of the shell that it acts on and raises the empty ones, so these figures depend on its size.", "In reality the 5f states of Np are much changed by spin–orbit coupling and by correlation, which are left out, so their figures are only a rough guide.", "The shares of the highest filled and the lowest empty state are means over any states that are degenerate with them. Those within 0.3 eV can differ, since a flatter band nearby can outweigh that state.", "The rest of the states lies in shells that aren't named, such as most elements' outer s, or in no orbital, as between the atoms. Most metals' empty p shells aren't projected on, so their neighbours' counts and shares take in part of that weight.", "The empty d shell of Sr is projected on for the shares, and not for the counts.", "The d shells of Sr and Np are wide enough to take in part of the neighbours' states, so their weight in the filled states can be too high.", "These states are calculated without spin–orbit coupling, which would split Rb 4p.", "The remaining notes are on the crystal's structure and ground state.", "The ground state's moments on neptunium are the spins alone, without the orbital moments that spin–orbit coupling brings. The real moments on neptunium, and their order, may be quite different, or they may vanish.", "With spin–orbit coupling a gap in r²SCAN+U is usually too narrow, so it needn't be nearer the real one than the gap without.", "r²SCAN+U can choose the wrong magnetic order, or give one to a crystal that really has none."], "caution": "The crystal's structure or ground state is in some doubt; see the notes after the results.", "values": {"filled_shells": {"Rb 4p": {"electrons_per_atom": 6.0, "centre_eV": -10.29, "lower_mark_eV": -10.3, "upper_mark_eV": -10.3}, "Np 6d": {"electrons_per_atom": 1.6, "centre_eV": null, "lower_mark_eV": null, "upper_mark_eV": -3.0}, "Np 5f": {"electrons_per_atom": 4.2, "centre_eV": -0.21, "lower_mark_eV": -1.9, "upper_mark_eV": 0.0}, "Cl 3p": {"electrons_per_atom": 5.6, "centre_eV": -2.99, "lower_mark_eV": -3.8, "upper_mark_eV": -2.4}}, "shares_within_0.3_eV_of_the_valence_band_top_percent": {"Np 5f": 91, "Cl 3p": 8, "the rest": 1}, "shares_within_0.3_eV_of_the_conduction_band_bottom_percent": {"Np 5f": 96, "Cl 3p": 2, "the rest": 1}, "shares_of_the_highest_filled_state_percent": {"Np 5f": 85, "Cl 3p": 13, "the rest": 1}, "shares_of_the_lowest_empty_state_percent": {"Np 5f": 97, "Cl 3p": 1, "Sr 4d": 1, "the rest": 1}, "other_spins_edge_below_the_valence_band_top_eV": 2.29, "other_spins_edge_above_the_conduction_band_bottom_eV": 0.84, "top_and_bottom_have_opposite_spins": false}, "structure": {"cell": {"a": 7.527, "c": 13.407}, "sites": [["Rb", "2b", 0, 0, 0], ["Sr", "2c", "1/3", "2/3", 0.25], ["Np", "2d", "2/3", "1/3", 0.25], ["Cl", "12i", 0.0129, 0.373, 0.6373]], "relaxed_in": "r²SCAN+U (U = 1 eV on Np)", "starting_structure": "a calculated one from the Alexandria database"}, "ground_state": {"method": "r²SCAN+U", "program": "dft", "energy_above_hull_meV_per_atom": 60, "magnetic_order": "ferromagnetic", "kind_of_order_is_decided_in_this_method": false}, "notes_on_the_results": {"notes": ["Part of Np 6d lies far down, among the s bands, which pull its lower mark down to −15.1 eV, and can pull its centre too, which comes out at −5.36 eV, so neither is given as a value.", "The highest energy at which Rb 4p holds most of the states is −10.27 eV, and the next band begins 6.15 eV above that.", "The remaining notes are on the crystal's structure and ground state.", "The magnetic order is undecided, since the lowest states are too close to rank with confidence. The spins lie 7.5 Å or more apart and hardly couple, so they would be paramagnetic at all but the lowest temperatures.", "The electrons with a U may settle in several states, and this is the lowest that a search found in this cell."]}, "run_times": {"this_property": ["r²SCAN+U single point with density of states, 2 runs (18 atoms, 48 k-points, 405-point k-mesh for the density of states, spin-polarised): 88 s to 1.7 min each on 16 vCPUs (Intel Xeon).", "Of these, the runs added for the analysis of the shells (methods run: r²SCAN+U) used 23 vCPU-minutes.", "Of these, the runs added for the analysis of the band edges (methods run: r²SCAN+U) used 27 vCPU-minutes.", "A calculation may also rest on runs that weren't added for it."]}}